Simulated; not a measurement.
{"formula": "Nd4Ga2O9", "space_group": "P2_1/c", "property": "refractive index and optical absorption", "method": {"name": "r²SCAN by independent particles, moved to HSE06's gap, without excitons, local fields, phonons or spin–orbit coupling", "program": "our DFT code", "known_error": "We have no test with 4f electrons held in the core, and in our tests on 54 other crystals with direct gaps over 1.2 eV, it missed the refractive index measured below the gap by 3% on average."}, "notes": ["The 4f electrons of Nd are held in the core, so every transition from or to them is missing, and the real crystal can absorb light below these onsets.", "The remaining notes are on the crystal's structure and ground state.", "Nd is calculated as trivalent, with its 4f electrons held in the core, so their moment and levels are left out. Its PAW file is pslibrary's, regenerated with an added f projector that was set by agreement with VASP.", "The gap in r²SCAN is usually too narrow, but the 4f levels that are left out, above all Pr's and Tb's, can really lie inside a wide gap, and make the real one narrower still."], "values": {"refractive_index_at_long_wavelengths": 1.87, "electronic_permittivity": 3.52, "refractive_index_at_589_nm": 1.91, "refractive_index_at_589_nm_by_polarisation": {"at 27° from c": 1.9, "at 46° from a": 1.91, "along b": 1.91}, "birefringence_at_long_wavelengths": 0.017, "birefringence_at_589_nm": 0.018, "abbe_number": 41, "onset_of_direct_absorption_at_1_per_μm_eV": 5.23, "onset_above_band_gap_eV": 0.05, "onset_of_direct_absorption_at_10_per_μm_eV": 6.08, "direct_absorption_at_589_nm_per_μm": 0, "efficiency_of_an_ideal_solar_cell_0.5_μm_thick_by_direct_absorption_percent": 0.0}, "structure": {"cell": {"a": 7.789, "b": 11.02, "c": 11.543, "beta": 109.09}, "sites": [["Nd", "4e", 0.0222, 0.1047, 0.2836], ["Nd", "4e", 0.1653, 0.6232, 0.5699], ["Nd", "4e", 0.3342, 0.1205, 0.9107], ["Nd", "4e", 0.4758, 0.5889, 0.1924], ["Ga", "4e", 0.1552, 0.185, 0.6151], ["Ga", "4e", 0.2833, 0.6879, 0.8728], ["O", "4e", 0.0672, 0.0097, 0.8969], ["O", "4e", 0.0677, 0.7486, 0.8865], ["O", "4e", 0.1385, 0.2294, 0.4605], ["O", "4e", 0.2036, 0.0309, 0.6773], ["O", "4e", 0.2659, 0.7261, 0.2319], ["O", "4e", 0.2812, 0.5282, 0.8333], ["O", "4e", 0.2847, 0.2241, 0.2487], ["O", "4e", 0.4227, 0.0055, 0.1053], ["O", "4e", 0.4266, 0.7346, 0.0242]], "relaxed_in": "r²SCAN", "starting_structure": "a calculated one from the Materials Project"}, "ground_state": {"method": "r²SCAN", "program": "our DFT code", "energy_above_hull_meV_per_atom": 14, "magnetic_order_without_4f_moments": "none"}, "notes_on_the_results": {"notes": ["Every transition is moved up by 1.04 eV, which makes the least direct gap 5.18 eV, as in HSE06. That is also its band gap.", "The transition across r²SCAN's least direct gap, at Γ, is allowed: its Kane energy 2|p|²/m is 1.41 eV, as a mean over polarisations. Another strong transition lies only 0.08 eV higher, and isn't counted.", "Some polarisation reaches 1 per μm at 5.18 eV, and at 5.33 eV all of them do, a spread of 0.16 eV. The first polarisation lies along a and the last along b, 90° apart.", "Up to 12 eV, the mean ε₂, smoothed by 0.1 eV, has a peak of 5.3 at 9.8 eV.", "The onsets share the error of HSE06's gap. In our tests on crystals other than halides to which it gave 4 to 6 eV, HSE06 missed 14 measured band gaps by 0.4 eV on average, nearly always too narrow, and 28 edges of absorption by as much, either way."]}, "run_times": {"this_property": ["Our DFT code, HSE06 single point with band energies (60 atoms, 6 k-points, bands at 6 k-points): 11 min on 32 vCPUs (AMD EPYC).", "Our DFT code, r²SCAN single point with independent-particle optics (60 atoms, 20 k-points, 10-point k-mesh for the optics, 520 bands, k·p interpolation between the k-points): 87 s on 16 vCPUs (AMD EPYC).", "Our DFT code, r²SCAN single point with independent-particle optics (60 atoms, 20 k-points, 1 k-point for the optics, 187 empty bands): 57 s on 16 vCPUs (AMD EPYC).", "Together these used 6.5 vCPU-hours."]}}